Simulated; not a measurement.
{"formula": "CsNpWO6", "space_group": "Imma", "property": "orbital make-up of the electronic states", "method": {"name": "r²SCAN+U (U = 1 eV on Np and 3 eV on W), with Löwdin's projections of the states", "program": "dft", "known_error": "We haven't tested it with a U on an f shell, and without a U another choice of orbitals often changes a share by 10 to 60% of itself, and typically moves a centre by 0.1 eV, or by 0.3 for an early metal's d and 0.7 for a metal's p."}, "notes": ["The DFT code projects the states on free atoms' orbitals, made orthogonal by Löwdin's method, and our own script averages over energy, so counts and shares are approximate.", "A shell's centre is the mean energy of the middle 80% of its filled states, over all its element's atoms, and its marks are the means around their 10% and 90% points. Its count includes its share of the bonds, so a formally empty shell has one too.", "What a shell has below the lowest energy that is counted, as in the 2s bands of N, O and F, is left out, so its count can be short.", "Energies are from the valence-band top, and states are counted down to −12 eV, or −17 for Cs 5p. A shell may have gaps between its marks, so its centre is a mean and needn't be a level. Weight in a distant band can pull a mark far out, and the centre too.", "The U lowers the filled states of the shell that it acts on and raises the empty ones, so these figures depend on its size.", "In reality the 5f states of Np are much changed by spin–orbit coupling and by correlation, which are left out, so their figures are only a rough guide.", "The shares of the highest filled and the lowest empty state are means over any states that are degenerate with them. Those within 0.3 eV can differ, since a flatter band nearby can outweigh that state.", "The rest of the states lies in shells that aren't named, such as most elements' outer s, or in no orbital, as between the atoms. Most metals' empty p shells aren't projected on, so their neighbours' counts and shares take in part of that weight.", "The empty d shell of Cs isn't projected on, so the other atoms' shares take in part of that weight.", "The d shell of Np is wide enough to take in part of the neighbours' states, so its weight in the filled states can be too high.", "These states are calculated without spin–orbit coupling, which would split Cs 5p and W 5d.", "The remaining notes are on the crystal's structure and ground state.", "The ground state's moments on neptunium are the spins alone, without the orbital moments that spin–orbit coupling brings. The real moments on neptunium, and their order, may be quite different, or they may vanish.", "With spin–orbit coupling a gap in r²SCAN+U is usually too narrow, so it needn't be nearer the real one than the gap without.", "r²SCAN+U can choose the wrong magnetic order, or give one to a crystal that really has none."], "caution": "The crystal's structure or ground state is in some doubt; see the notes after the results.", "structure": {"cell": {"a": 7.411, "b": 7.822, "c": 10.844}, "sites": [["Cs", "4e", 0, 0.25, 0.6145], ["Np", "4a", 0, 0, 0], ["W", "4c", 0.25, 0.25, 0.25], ["O", "4e", 0, 0.25, 0.2968], ["O", "4e", 0, 0.25, 0.9284], ["O", "16j", 0.2027, 0.0771, 0.1303]], "relaxed_in": "r²SCAN+U (U = 1 eV on Np and 3 eV on W)", "starting_structure": "a calculated one from the Alexandria database"}, "values": {"filled_shells": {"Cs 5p": {"electrons_per_atom": 6.0, "centre_eV": -7.56, "lower_mark_eV": -7.7, "upper_mark_eV": -7.3}, "Np 6d": {"electrons_per_atom": 1.6, "centre_eV": -3.96, "lower_mark_eV": -6.0, "upper_mark_eV": -2.2}, "Np 5f": {"electrons_per_atom": 3.5, "centre_eV": -1.63, "lower_mark_eV": -3.7, "upper_mark_eV": -0.1}, "W 5d": {"electrons_per_atom": 2.9, "centre_eV": -5.02, "lower_mark_eV": -6.5, "upper_mark_eV": -3.2}, "O 2p": {"electrons_per_atom": 4.7, "centre_eV": -3.09, "lower_mark_eV": -5.5, "upper_mark_eV": -1.4}}, "shares_within_0.3_eV_of_the_valence_band_top_percent": {"Np 5f": 70, "O 2p": 25, "W 5d": 4, "Np 6d": 1, "the rest": 1}, "shares_within_0.3_eV_of_the_conduction_band_bottom_percent": {"Np 5f": 61, "W 5d": 23, "O 2p": 11, "Np 6d": 1, "the rest": 4}, "shares_of_the_highest_filled_state_percent": {"Np 5f": 67, "O 2p": 29, "W 5d": 3, "the rest": 2}, "shares_of_the_lowest_empty_state_percent": {"Np 5f": 51, "W 5d": 38, "O 2p": 8, "Np 6d": 1, "the rest": 3}}, "ground_state": {"method": "r²SCAN+U", "program": "dft", "energy_above_hull_meV_per_atom": 42, "magnetic_order": "antiferromagnetic"}, "notes_on_the_results": {"notes": ["The highest energy at which Cs 5p holds most of the states is −7.37 eV, with no empty range between that and the next filled states.", "The remaining notes are on the crystal's structure and ground state.", "The electrons with a U may settle in several states, and this is the lowest that a search found in this cell.", "The ground state's band edges weren't searched for again with spin–orbit coupling, so its gap with that may be too wide."]}, "run_times": {"this_property": ["r²SCAN+U single point with density of states (36 atoms, 48 k-points, 280-point k-mesh for the density of states, spin-polarised): 4.7 min on 16 vCPUs (Intel Xeon)."]}}